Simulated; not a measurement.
{"material": "amorphous Al₀.₅Y₀.₅O₁.₀₉N₀.₂₇ on 4H-SiC", "family": "amorphous insulators on GaN and silicon carbide", "design": {"channel": "4H-SiC", "host": "Al", "guest": "Y", "share": 0.5, "nitrogen": 0.2}, "what": "band alignment of amorphous Al₀.₅Y₀.₅O₁.₀₉N₀.₂₇ on 4H-SiC(0001)", "method": "The line-up is the mean of 10 stacks in r²SCAN, and the insulator's edges are the median of 6 vibrating cells in dielectric-dependent PBE0. All were quenched with the learned potential PET-MAD. The channel's edges are HSE06's, with spin–orbit coupling. The code is our DFT code, but for the channel's lattice and spin–orbit shift and the permittivity, which are VASP's. The interfaces are abrupt, with no interlayer. A stack has a gap if r²SCAN gives it over 0.3 eV at its one k-point. The others are averaged in, and the barriers are unsound if they are the majority. The optical permittivity is from r²SCAN in VASP.", "check_against_measurements": {"summary": "Barriers for holes were compared with 18 photoemission values from three groups, mostly of simple oxides on GaN. A change of insulator within one group's values was 0.63 eV off, against 1.03 eV for predicting no change, but among the metal oxides alone it was hardly better than predicting no change. Barriers for electrons failed the same check (1.6 eV off, no better than no change), and oxynitrides, the interface's own dipole and the other properties are unchecked.", "properties": {"barrier for holes": {"bar": "missed, with an error in a change of 0.63 eV, where 0.5 was allowed and predicting no change gives 1.03", "least_change_taken_as_resolved": "0.65 eV"}}, "failed": {"barrier for electrons": "an error in a change of 1.63 eV, against a bar of 0.50 and 1.60 for predicting no change"}}, "known_limit": "Against 12 measured cases on GaN and SiC, ten of this method's conduction edges were within about 0.8 eV, as often high as low. MgO's was about 3 eV too low, and that of an oxide of Al and Ti 1.5 eV too high. So a change in the barrier for electrons between insulators was no better than predicting none.", "caveats": ["By our own rule, a cell is partly crystallised if its cations' strongest Bragg peak is over half a perfect crystal's. Glassy ones have 0.15 to 0.4 of it, and some lie between.", "The hybrid's gaps of these glasses can miss those of real films by about 2 eV either way. Silica's is 9.9 eV against a measured 8.9 (Afanas'ev and Stesmans, 2000), and MgO's barriers on GaN are 2.3 eV for holes and 0.1 for electrons, against a measured 1.2 and 2.8 (Supardan and colleagues, 2019)."], "against_photoemission": "This very pair wasn't compared. In the check's Al₂O₃ on 4H-SiC, the insulator's conduction edge over the channel's valence edge is 0.82 eV below one group's measured value, and the barrier for holes is 0.71 eV above one group's measured value. In the check's Al₂Hf₂O₇ on 4H-SiC, the insulator's conduction edge over the channel's valence edge is 0.24 eV below one group's measured value, and the barrier for holes is 1.01 eV above one group's measured value. Nitrogen moves the valence edge, and this design may miss by another amount.", "percent_of_stacks_with_a_gap": 100.0, "channel_gap_ev": 3.137, "values": {"electron_barrier_ev": 0.501, "hole_barrier_ev": 1.253, "insulator_gap_ev": 4.891, "density_g_cm3": 4.065, "optical_permittivity": 3.612}, "standard_errors_of_sampling": {"electron_barrier_ev": 0.149, "hole_barrier_ev": 0.17, "insulator_gap_ev": 0.115, "density_g_cm3": 0.052, "optical_permittivity": 0.041}, "partly_crystallised_but_counted_with_the_rest": {"stacks": "0 of 10", "cells_of_the_glass": "0 of 6"}, "definitions": "The barrier for holes is the channel's valence edge less the insulator's, and that for electrons is the insulator's conduction edge less the channel's. By our own rule, the glass's valence edge passes over one filled level for every 20 anions, which in oxides usually puts it 0.2 to 0.7 eV under the highest, and with nitrogen can put it further. Its conduction edge passes over up to as many empty levels that are spread over fewer than ten atoms.", "run_times": ["r²SCAN and HSE06 on the channel's crystal in our DFT code (8 atoms): 8 s on 16 vCPUs (Intel Xeon).", "melt, quench and vibrations of the glass with PET-MAD, 6 runs (109 atoms): 2,263 to 2,664 s each on 4 vCPUs (AMD EPYC).", "r²SCAN relaxation of the glass in our DFT code, 6 runs (109 atoms): 154 to 628 s each on 16 vCPUs (AMD EPYC, Intel Xeon).", "levels of the glass in our DFT code, once with HSE06 and twice with dielectric-dependent PBE0, 6 runs (109 atoms): 159 to 283 s each on 16 vCPUs (AMD EPYC).", "melt and quench of the insulator on the channel with PET-MAD, 10 runs (283 atoms): 1,010 to 1,632 s each on 16 vCPUs (AMD EPYC, Intel Xeon).", "r²SCAN relaxation of the stack in our DFT code, 10 runs (379 atoms): 180 to 387 s each on 16 vCPUs (AMD EPYC, Intel Xeon)."]}